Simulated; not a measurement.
{"title": "Co-reactant's ligand exchange, on α-cristobalite SiO₂(101) with 4.9 single silanols per nm²: first Si₂Cl₆ binds at O–H and loses Cl as HCl; then H₂O replaces the grafted group's Cl with OH, releasing HCl (twice); and in this step H₂O replaces the grafted group's SiCl₃ with OH, releasing SiHCl₃", "sort": "co-reactant's ligand exchange", "process": "Steps of this sort occur in a co-reactant's half-cycle of atomic layer deposition. These molecules and this surface are one of many combinations that were calculated for comparison, and need not be a working process.", "equation": "O–Si(SiCl₃)(OH)₂* + H₂O → O–Si(OH)₃* + SiHCl₃", "notation": "A star marks what is bound to the surface. The atoms before a grafted atom count the surface's hydrogens that its ligands have taken, and it may be bonded to more. SiCl₃ is trichlorosilyl.", "surface": "α-cristobalite SiO₂(101) with 4.9 single silanols per nm², carrying the product of O–H* + Si₂Cl₆ → O–Si(SiCl₃)Cl₂* + HCl, and then of O–Si(SiCl₃)Cl₂* + H₂O → O–Si(SiCl₃)Cl(OH)* + HCl, and then of O–Si(SiCl₃)Cl(OH)* + H₂O → O–Si(SiCl₃)(OH)₂* + HCl. Its Si atom is bonded to one O of the face's own", "molecules": ["Si₂Cl₆, hexachlorodisilane (HCDS)", "H₂O, water", "SiHCl₃, trichlorosilane (TCS)"], "method": {"slab": "The slab was cut from the bulk crystal, with two sheets of tetrahedra. Its lowest layers are held at the bulk's places, and their cut bonds are capped with H. Its top was annealed with the learned potential PET-MAD-S 1.6, and r²SCAN+rVV10 then chose among several forms. The cell has r²SCAN+rVV10's own lattice constants. For this record DFT relaxed all but the 40 held atoms of the slab's 120 (Si₃₄H₁₇O₆₆Cl₃), in a periodic cell of 12.86 by 12.86 Å at 99° (1.63 nm²) that is 25 Å high. Any DFT that went into making the slab beforehand, as for its lattice constants, was done in our DFT code, another plane-wave PAW code.", "dft": "Plane-wave PAW DFT in VASP 6.6.1, with a cutoff of 500 eV, the Γ point alone, Gaussian smearing of 0.01 eV and a dipole correction. Each gas is one molecule in a box, at the same cutoff. The PAW datasets are VASP's Cl_h, H_GW, O_GW_new and Si, whose projectors are applied in real space on slabs. Structures were converged on r²SCAN+rVV10's own forces, to 0.03 eV/Å unless a doubt says otherwise, by our optimiser, in which a learned potential only chooses the next point. Each energy is then a single point from a fresh start, with its total moment held at a whole number. Where a closed shell on a slab had orbitals that polarise easily, or a narrow gap, a start with opposed moments was tried too, and a triplet if that won, if the gap was narrow or, in r²SCAN+rVV10, if one atom had filled and empty levels close together. A molecule with a small gap was tried at other total moments. Other methods began from r²SCAN+rVV10's moments, and on a slab kept an open shell's total. The lowest state is given, and that search can miss a lower one. The values in HSE06-D3(BJ), rev-vdW-DF2 and RPBE are such single points on r²SCAN+rVV10's structures, and not those methods' own minima or saddles. RPBE has no dispersion term, so can put a state that dispersion binds, as it does a large adsorbed molecule, far too high. Short launches in RPBE start each run, seed its spins, and print the charges of r²SCAN+rVV10's orbitals, which they then hold still. Their energies and forces, of which VASP can warn, aren't used.", "search": "Paths were searched with the potential PET-MAD (PET-MAD-S 1.6, learned from r²SCAN without spin), with D3(BJ) added. From 1 choice of reacting atoms it relaxed 224 poses with the bonds half made, tried to climb from 44 of them to saddles, and drove the bonds from 20 other starts, and found 23 paths, repeats included. A second learned potential made 176 further searches for saddles and relaxed 200 poses of the adsorbed gas. The path that is given began as the second potential's proposal. 6 of the lowest paths were then tried in DFT. The record gives one that runs downhill from the gas if there is one, and otherwise the lowest, preferring those without side reactions. Each saddle has a negative curvature in DFT, and was followed down on both sides. A lower path, or another reaction altogether, may exist. Any barrier between the gas and the path's start wasn't searched for in DFT.", "clusters": "A value “on a cluster” is the slab's in HSE06-D3(BJ), plus the named method's less HSE06-D3(BJ)'s on H5Cl3O4Si2, which is cut from each structure around the reacting atoms, with H on its 1 cut bonds. A gas is its own cluster. Those runs are PySCF's, all-electron and scalar-relativistic (X2C), with density fitting and no counterpoise correction. The functionals are in x2c-TZVPPall with added diffuse functions, and the VV10 and rVV10 terms are evaluated on densities that were converged without them. CCSD(T) is on restricted Hartree–Fock orbitals in x2c-TZVPPall, with a frozen core, and without the empty natural orbitals that MP2 and HSE06 hardly fill. MP2 adds those orbitals and the step to x2c-QZVPPall with diffuse functions, without extrapolating. Whatever the cluster leaves out, such as most of a molecule's binding by dispersion, stays the hybrid's. As a test of the cut, the change from r²SCAN+rVV10 to HSE06-D3(BJ) in the barrier differs by 0.02 eV between cluster and slab, or 2% of that value. In six other cases, ωB97M-V's values on a cluster lay a mean 0.07 eV (6%) from its values on the whole slab in our DFT code, mostly binding more, and 0.19 eV (25%) for one adsorption.", "zero_point_terms": "They are harmonic, from the vibrations of 13 atoms at and around the reacting bonds, with all the others held. Each is for r²SCAN+rVV10's own states, and needn't suit a method whose value is between others. DFT's are from central differences of 0.03 Å, which soften the turning of an X–H, so that a free H₂'s or HF's reads up to about 200i cm⁻¹. "}, "known_errors": ["This sort of step missed our check against measurements. Against 4 measured apparent activation energies, of silanes with silica's OH and of water with Al–CH₃, with zero-point terms added, r²SCAN+rVV10 was off by 0.27 eV on average (31% of their mean size), and too low in 2. On the same structures the error was 0.26 eV (30%) in HSE06-D3(BJ), 0.28 eV (33%) in rev-vdW-DF2, 0.48 eV (56%) in RPBE. Of 5 differences over 0.3 eV between those cases, r²SCAN+rVV10 had the right sign in 3, and was off by 0.45 eV (55%) on average. One reference was measured in supercritical CO₂, and one is our slope through two measured rates. No barrier of a metal precursor, or on a nitride, was checked. As a rough test of energies, one molecule's ligand exchanges in r²SCAN+rVV10 released this share of a whole cycle's measured heat, which includes the film's condensation: 72% for Al₂O₃. These checks, and any counts of repeated searches, are from calculations in our DFT code, another code. On our DFT code's structures for 81 cases, VASP's barriers and energies differed from that code's by a mean 0.016 eV in r²SCAN+rVV10 (1.4% of their mean size), by 0.009 eV or less in HSE06-D3(BJ) and RPBE (under 1%), and by 0.031 eV in rev-vdW-DF2 (3%). In the 38 quickest of 64 cases that were repeated whole, r²SCAN+rVV10's values differed by a median 0.013 eV (1%). But three of those searches ended with another path or site, and had values up to fourfold, or 1.5 eV, apart.", "In 97 random steps of this kind, searched with one potential, a second search with twice the tries found a path more than 0.1 eV lower, or one with no barrier, in 16, where barriers averaged 0.9 eV. Three slower ones hadn't ended, and neither search can find a mechanism that wasn't among its routes.", "In our DFT code, a finer k-mesh moved barriers and reaction energies by under 0.01 eV on average (under 1%), and by 0.17 eV at most.", "Energies are electronic ones, extrapolated to no smearing, with no zero-point, thermal or entropy terms and no spin–orbit coupling. They hold for this slab and coverage, and the slab's size wasn't varied for this case."], "doubts": ["Some of these results are doubtful; see the notes after them."], "reacting_bonds": {"site_and_mechanism": "at the grafted Si, with the molecule's hydrogen going straight to the SiCl₃", "bonds_to_form": ["H122–Si113", "Si111–O121"], "bonds_to_break": ["O121–H122", "Si111–Si113"]}, "outcome": "One saddle was found on the path.", "values": [{"quantity": "barrier", "definition": "The energy of the saddle less that of the adsorbed complex. The path itself starts 0.45 eV above the latter, and no barrier between those two was calculated.", "eV": {"r²SCAN+rVV10": 1.1, "CCSD(T) on a cluster": 1.28, "HSE06-D3(BJ)": 1.14, "rev-vdW-DF2": 1.06, "RPBE": 1.58, "ωB97M-V on a cluster": 1.1}, "agreement": "The slab's 3 methods with dispersion span 0.08 eV, or 7% of r²SCAN+rVV10's value.", "zero_point_term_to_add_eV": {"r²SCAN+rVV10": 0.0}}, {"quantity": "saddle's energy from the gas", "definition": "The energy of the saddle less that of the reactants apart. It's negative where the saddle lies below the gas's level.", "eV": {"r²SCAN+rVV10": 0.32, "CCSD(T) on a cluster": 0.52, "HSE06-D3(BJ)": 0.38, "rev-vdW-DF2": 0.31, "RPBE": 1.14, "ωB97M-V on a cluster": 0.34}, "agreement": "The slab's 3 methods with dispersion agree on the sign, and span 0.07 eV, or 22% of r²SCAN+rVV10's value. RPBE, without dispersion, has the same sign as r²SCAN+rVV10.", "zero_point_term_to_add_eV": {"r²SCAN+rVV10": 0.1}}, {"quantity": "reverse barrier", "definition": "The energy of the saddle less that of the path's end.", "eV": {"r²SCAN+rVV10": 1.89, "CCSD(T) on a cluster": 2.15, "HSE06-D3(BJ)": 1.81, "rev-vdW-DF2": 1.68, "RPBE": 1.95, "ωB97M-V on a cluster": 1.97}, "agreement": "The slab's 3 methods with dispersion span 0.21 eV, or 11% of r²SCAN+rVV10's value.", "zero_point_term_to_add_eV": {"r²SCAN+rVV10": 0.05}}, {"quantity": "adsorption energy", "definition": "The energy of the adsorbed complex less that of the reactants apart. It's negative where the gas binds, before it reacts. Only places near the reacting sites were searched.", "eV": {"r²SCAN+rVV10": -0.78, "CCSD(T) on a cluster": -0.76, "HSE06-D3(BJ)": -0.77, "rev-vdW-DF2": -0.75, "RPBE": -0.44, "ωB97M-V on a cluster": -0.77}, "agreement": "The slab's 3 methods with dispersion agree on the sign, and span 0.03 eV, or 4% of r²SCAN+rVV10's value. RPBE, without dispersion, has the same sign as r²SCAN+rVV10.", "zero_point_term_to_add_eV": {"r²SCAN+rVV10": 0.1}}, {"quantity": "reaction energy", "definition": "The energy of the products apart less that of the reactants apart. It's negative where the step releases energy. The surface after was relaxed from this path's end, and may not be in its lowest form.", "eV": {"r²SCAN+rVV10": -1.01, "CCSD(T) on a cluster": -1.03, "HSE06-D3(BJ)": -0.81, "rev-vdW-DF2": -0.85, "RPBE": -1.07, "ωB97M-V on a cluster": -1.01}, "agreement": "The slab's 3 methods with dispersion agree on the sign, and span 0.20 eV, or 20% of r²SCAN+rVV10's value. RPBE, without dispersion, has the same sign as r²SCAN+rVV10.", "zero_point_term_to_add_eV": {"r²SCAN+rVV10": 0.03}}, {"quantity": "reaction energy to the lowest product found", "definition": "The same equation's energy, to the lowest product of a separate search over sites and conformers, which a learned potential proposed and DFT relaxed. No path to that product was calculated. This case's series take this value. Its route or site, before it relaxed: at the grafted Si, with the molecule's hydrogen going straight to the SiCl₃. In it Si111 is bonded to O104, O121, O118 and O116; O121 is bonded to H123 and Si111.", "eV": {"r²SCAN+rVV10": -1.23, "HSE06-D3(BJ)": -1.0, "rev-vdW-DF2": -1.05, "RPBE": -1.12}, "agreement": "The slab's 3 methods with dispersion agree on the sign, and span 0.23 eV, or 19% of r²SCAN+rVV10's value. RPBE, without dispersion, has the same sign as r²SCAN+rVV10."}, {"quantity": "reaction energy before anything leaves", "definition": "The energy of the path's end less that of the reactants apart.", "eV": {"r²SCAN+rVV10": -1.57, "CCSD(T) on a cluster": -1.63, "HSE06-D3(BJ)": -1.44, "rev-vdW-DF2": -1.36, "RPBE": -0.81, "ωB97M-V on a cluster": -1.63}, "agreement": "The slab's 3 methods with dispersion agree on the sign, and span 0.21 eV, or 13% of r²SCAN+rVV10's value. RPBE, without dispersion, has the same sign as r²SCAN+rVV10.", "zero_point_term_to_add_eV": {"r²SCAN+rVV10": 0.05}}, {"quantity": "desorption energy of what leaves", "definition": "The energy of the products apart less that of the path's end. It includes the surface's relaxation afterwards, and no barrier to it was searched for.", "eV": {"r²SCAN+rVV10": 0.56, "CCSD(T) on a cluster": 0.6, "HSE06-D3(BJ)": 0.63, "rev-vdW-DF2": 0.52, "RPBE": -0.26, "ωB97M-V on a cluster": 0.62}, "agreement": "The slab's 3 methods with dispersion agree on the sign, and span 0.11 eV, or 20% of r²SCAN+rVV10's value. RPBE, without dispersion, has the opposite sign to r²SCAN+rVV10.", "zero_point_term_to_add_eV": {"r²SCAN+rVV10": -0.02}}], "rate_constants": {"about": "log₁₀ of rates in s⁻¹ over one saddle at one site, by harmonic transition-state theory. Each takes its method's energies, and r²SCAN+rVV10's quantum vibrations of the atoms that the zero-point terms cover, with those under 50 cm⁻¹ raised to that. The spread is that of the methods with dispersion. It isn't the whole error, since tunnelling, other paths, anharmonic motion and the other atoms' entropy are left out. None is given where a barrier is too low for the theory, or from a molecule that the method binds by under 3kT. They haven't been checked against measurements, and aren't rates of growth or etching.", "tables": [{"of": "From the gas over the saddle. It's for a free site and an ideal gas at 1 Torr, and holds while adsorbed molecules mostly desorb again. None is given where they would mostly fill the site.", "rates": [{"celsius": 100, "log10_per_second": {"r²SCAN+rVV10": -3.9, "CCSD(T) on a cluster": -6.6, "HSE06-D3(BJ)": -4.6, "rev-vdW-DF2": -3.8, "RPBE": -15.0, "ωB97M-V on a cluster": -4.1}, "spread_in_decades": 2.8}, {"celsius": 200, "log10_per_second": {"r²SCAN+rVV10": -2.8, "CCSD(T) on a cluster": -5.0, "HSE06-D3(BJ)": -3.4, "rev-vdW-DF2": -2.8, "RPBE": -11.6, "ωB97M-V on a cluster": -3.0}, "spread_in_decades": 2.2}, {"celsius": 300, "log10_per_second": {"r²SCAN+rVV10": -2.1, "CCSD(T) on a cluster": -3.9, "HSE06-D3(BJ)": -2.6, "rev-vdW-DF2": -2.1, "RPBE": -9.4, "ωB97M-V on a cluster": -2.3}, "spread_in_decades": 1.8}, {"celsius": 400, "log10_per_second": {"r²SCAN+rVV10": -1.7, "CCSD(T) on a cluster": -3.2, "HSE06-D3(BJ)": -2.1, "rev-vdW-DF2": -1.6, "RPBE": -7.8, "ωB97M-V on a cluster": -1.8}, "spread_in_decades": 1.6}]}, {"of": "From the adsorbed complex over the saddle. The molecule can desorb instead, so this doesn't rank gases by how readily they react.", "rates": [{"celsius": 100, "log10_per_second": {"r²SCAN+rVV10": -3.2, "CCSD(T) on a cluster": -5.6, "HSE06-D3(BJ)": -3.7, "rev-vdW-DF2": -2.6, "RPBE": -9.7, "ωB97M-V on a cluster": -3.2}, "spread_in_decades": 3.0}, {"celsius": 200, "log10_per_second": {"r²SCAN+rVV10": -0.1, "CCSD(T) on a cluster": -2.0, "HSE06-D3(BJ)": -0.6, "rev-vdW-DF2": 0.3, "RPBE": -5.2, "ωB97M-V on a cluster": -0.1}, "spread_in_decades": 2.3}, {"celsius": 300, "log10_per_second": {"r²SCAN+rVV10": 1.9, "CCSD(T) on a cluster": 0.3, "HSE06-D3(BJ)": 1.5, "rev-vdW-DF2": 2.2, "RPBE": -2.4, "ωB97M-V on a cluster": 1.9}, "spread_in_decades": 1.9}, {"celsius": 400, "log10_per_second": {"r²SCAN+rVV10": 3.3, "CCSD(T) on a cluster": 1.9, "HSE06-D3(BJ)": 2.9, "rev-vdW-DF2": 3.6, "RPBE": -0.3, "ωB97M-V on a cluster": 3.3}, "spread_in_decades": 1.7}]}, {"of": "Backwards from the path's end over the saddle. The molecule can desorb instead, so this doesn't rank gases by how readily they react.", "rates": [{"celsius": 100, "log10_per_second": {"r²SCAN+rVV10": -15.0, "CCSD(T) on a cluster": -18.5, "HSE06-D3(BJ)": -14.0, "rev-vdW-DF2": -12.1, "RPBE": null, "ωB97M-V on a cluster": -16.0}, "spread_in_decades": 6.4}, {"celsius": 200, "log10_per_second": {"r²SCAN+rVV10": -9.5, "CCSD(T) on a cluster": -12.3, "HSE06-D3(BJ)": -8.7, "rev-vdW-DF2": -7.3, "RPBE": null, "ωB97M-V on a cluster": -10.3}, "spread_in_decades": 5.0}, {"celsius": 300, "log10_per_second": {"r²SCAN+rVV10": -5.9, "CCSD(T) on a cluster": -8.3, "HSE06-D3(BJ)": -5.3, "rev-vdW-DF2": -4.1, "RPBE": null, "ωB97M-V on a cluster": -6.6}, "spread_in_decades": 4.2}, {"celsius": 400, "log10_per_second": {"r²SCAN+rVV10": -3.5, "CCSD(T) on a cluster": -5.4, "HSE06-D3(BJ)": -2.9, "rev-vdW-DF2": -1.9, "RPBE": null, "ωB97M-V on a cluster": -4.0}, "spread_in_decades": 3.5}]}]}, "notes": ["HSE06-D3(BJ)'s exact exchange is on VASP's coarser grid (PRECFOCK = Fast). "], "states": {"about": "All of these are r²SCAN+rVV10's, unless a key names another method. An atom's number is its place in the cell, and a bonded neighbour is any atom within about 1.3 times the sum of the covalent radii, which at a saddle can be a mere contact. Energies count from the surface before the step, with any arriving gas far away. An imaginary wavenumber is from DFT's curvature along a direction that the optimiser's model gave, so its size is roughly a lower limit. Stiff vibrations are the harmonic ones above 1300 cm⁻¹, of the atoms around the reacting bonds alone. A slab's gap and edges are those of the whole thin slab at its k-points, surface states and underside included, so they aren't the material's own. Where a molecule has no bound empty level, its LUMO is a state of its box. The dipole is the whole cell's, and is positive where its positive end is on top. Bader's charges are from VASP's smooth valence density, in basins that critic2 found, and in tests lay up to 0.23 e from those of our DFT code (about 6% of Si's, and 10% of H's). Bader's charges are left out where their basins were doubtful, and on a slab with covalent bonds between like atoms, where their signs can mislead. Hirshfeld's are on another scale, and are usually several times smaller. ", "in_order": [{"state": "the surface before the step", "is": "a minimum", "lengths_Å": {"Si111–Si113": 2.32}, "stiff_vibrations_per_cm": [3518, 3764], "bonded_neighbours_Å": {"Si111": "O104 1.61, O118 1.63, O116 1.64, Si113 2.32", "Si113": "Cl114 2.03, Cl115 2.04, Cl112 2.05, Si111 2.32"}, "hirshfeld_charges_e": {"Si111": 0.45, "Si113": 0.27}, "gap_eV": {"r²SCAN+rVV10": 6.11, "HSE06-D3(BJ)": 6.9}, "band_edges_from_the_vacuum_eV": {"r²SCAN+rVV10": {"highest_filled": -7.78, "lowest_empty": -1.67}, "HSE06-D3(BJ)": {"highest_filled": -8.38, "lowest_empty": -1.48}}, "dipole_e_Å": -0.19}, {"state": "the arriving gas", "is": "a molecule of H₂O", "lengths_Å": {"O121–H122": 0.96}, "stiff_vibrations_per_cm": [1629, 3778, 3882], "bonded_neighbours_Å": {"O121": "H122 0.96, H123 0.96", "H122": "O121 0.96"}, "bader_charges_e": {"O121": -1.25, "H122": 0.62}, "hirshfeld_charges_e": {"O121": -0.31, "H122": 0.15}, "homo_lumo_gap_eV": {"r²SCAN+rVV10": 7.19, "HSE06-D3(BJ)": 7.95}}, {"state": "the adsorbed complex", "is": "a minimum off the path, the lowest that was found with the gas whole, which may lie at another site", "energy_eV": -0.78, "lengths_Å": {"O121–H122": 0.96, "O121–H109": 1.74, "H123–O99": 1.81}, "stiff_vibrations_per_cm": [1641, 3431, 3479, 3730, 3823], "bonded_neighbours_Å": {"O99": "H102 0.97, Si75 1.64", "H109": "O106 0.98", "O121": "H122 0.96, H123 0.98", "H122": "O121 0.96", "H123": "O121 0.98"}, "bader_charges_e": {"O99": -1.48, "H109": 0.7, "O121": -1.32, "H122": 0.67, "H123": 0.68, "sum over the atoms from the gas": 0.03}, "hirshfeld_charges_e": {"O99": -0.26, "H109": 0.11, "O121": -0.2, "H122": 0.19, "H123": 0.13}, "gap_eV": {"r²SCAN+rVV10": 5.9, "HSE06-D3(BJ)": 6.66}, "dipole_e_Å": -0.13}, {"state": "the path's start", "is": "a minimum", "energy_eV": -0.34, "lengths_Å": {"H122–Si113": 3.37, "Si111–O121": 2.91, "O121–H122": 0.96, "Si111–Si113": 2.33}}, {"state": "the saddle", "is": "a saddle", "energy_eV": 0.32, "lengths_Å": {"H122–Si113": 2.92, "Si111–O121": 1.76, "O121–H122": 0.98, "Si111–Si113": 2.99}, "angles_deg": {"O121–H122–Si113": 102, "Si111–Si113–H122": 49, "H122–O121–Si111": 123, "Si113–Si111–O121": 83}, "stiff_vibrations_per_cm": [1660, 2443, 3523, 3603, 3674], "bonded_neighbours_Å": {"Si111": "O116 1.60, O104 1.62, O118 1.68, O121 1.76", "Si113": "Cl114 2.12, Cl112 2.13, Cl115 2.15", "O121": "H122 0.98, H123 1.04, Si111 1.76", "H122": "O121 0.98"}, "bader_charges_e": {"Si111": 3.14, "Si113": 1.58, "O121": -1.49, "H122": 0.74}, "hirshfeld_charges_e": {"Si111": 0.54, "Si113": 0.16, "O121": -0.14, "H122": 0.17}, "gap_eV": {"r²SCAN+rVV10": 4.06, "HSE06-D3(BJ)": 4.75}, "dipole_e_Å": -0.66}, {"state": "the path's end", "is": "a minimum", "energy_eV": -1.57, "lengths_Å": {"H122–Si113": 1.45, "Si111–O121": 1.62, "O121–H122": 2.67, "Si111–Si113": 4.35}, "stiff_vibrations_per_cm": [2380, 3586, 3735, 3865], "bonded_neighbours_Å": {"Si111": "O104 1.62, O116 1.62, O121 1.62, O118 1.64", "Si113": "H122 1.45, Cl112 2.02, Cl115 2.04, Cl114 2.05", "O121": "H123 0.97, Si111 1.62", "H122": "Si113 1.45"}, "bader_charges_e": {"Si111": 3.23, "Si113": 2.8, "O121": -1.49, "H122": -0.56}, "hirshfeld_charges_e": {"Si111": 0.56, "Si113": 0.35, "O121": -0.3, "H122": -0.06}, "gap_eV": {"r²SCAN+rVV10": 6.45, "HSE06-D3(BJ)": 7.57}, "dipole_e_Å": -0.02}, {"state": "the surface after the step", "is": "a minimum", "lengths_Å": {"Si111–O121": 1.61}, "stiff_vibrations_per_cm": [3612, 3757, 3871], "bonded_neighbours_Å": {"Si111": "O121 1.61, O104 1.62, O116 1.62, O118 1.65", "O121": "H123 0.97, Si111 1.61"}, "bader_charges_e": {"Si111": 3.23, "O121": -1.46}, "hirshfeld_charges_e": {"Si111": 0.56, "O121": -0.31}, "gap_eV": {"r²SCAN+rVV10": 6.27, "HSE06-D3(BJ)": 7.32}, "band_edges_from_the_vacuum_eV": {"r²SCAN+rVV10": {"highest_filled": -7.81, "lowest_empty": -1.54}, "HSE06-D3(BJ)": {"highest_filled": -8.78, "lowest_empty": -1.46}}, "dipole_e_Å": 0.03}, {"state": "the leaving gas", "is": "a molecule of SiHCl₃", "lengths_Å": {"H122–Si113": 1.47}, "stiff_vibrations_per_cm": [2302], "bonded_neighbours_Å": {"Si113": "H122 1.47, Cl112 2.03, Cl115 2.03, Cl114 2.03", "H122": "Si113 1.47"}, "bader_charges_e": {"Si113": 2.84, "H122": -0.61}, "hirshfeld_charges_e": {"Si113": 0.35, "H122": -0.06}, "homo_lumo_gap_eV": {"r²SCAN+rVV10": 7.49, "HSE06-D3(BJ)": 8.24}}]}, "structures": {"about": "Positions in Å of the reacting groups and the atoms that hold them, with the vacuum along +z. The slab is periodic in its plane, so two bonded atoms may be printed a cell apart. The minima and saddles are r²SCAN+rVV10's.", "the path's start": "O104 5.06 11.73 14.27; Si111 4.80 10.71 15.49; Cl112 3.54 11.50 18.85; Si113 4.99 11.89 17.49; Cl114 6.78 11.31 18.31; Cl115 5.15 13.91 17.20; O116 5.95 9.53 15.46; O118 3.41 9.85 15.31; O121 2.64 12.64 15.84; H122 2.72 13.59 15.66; H123 2.01 12.34 15.17", "the saddle": "O104 5.03 11.67 14.26; Si111 4.05 11.68 15.55; Cl112 5.25 14.42 18.16; Si113 5.19 14.41 16.03; Cl114 7.26 14.61 15.59; Cl115 4.53 16.41 15.63; O116 4.59 11.52 17.06; O118 3.24 10.24 15.34; O121 2.57 12.59 15.30; H122 2.55 13.55 15.13; H123 1.89 12.11 14.67", "the path's end": "O104 5.01 11.63 14.23; Si111 4.11 11.34 15.55; Cl112 3.48 15.26 17.81; Si113 4.24 15.67 15.99; Cl114 6.24 15.19 15.97; Cl115 4.11 17.68 15.66; O116 5.16 11.28 16.78; O118 3.30 9.93 15.31; O121 3.02 12.50 15.84; H122 3.59 14.94 14.92; H123 2.31 12.63 15.20"}, "notes_on_the_results": {"doubts": ["The path's start lies 0.45 eV above the adsorbed complex. No path up to it was converged, so a higher saddle may lie there. Or a much easier way may start from that complex."]}, "run_times": ["search for the lowest product with the learned potential PET-MAD and D3(BJ), 4 runs (120 to 123 atoms): 482 to 621 s each on 16 vCPUs (AMD EPYC).", "first guesses at the step's saddles with the learned potential PET-MAD and D3(BJ), 4 runs (120 to 123 atoms): 288 to 576 s each on 16 vCPUs (AMD EPYC, Intel Xeon).", "relaxations with a learned potential, and not DFT, 5 runs (118 to 123 atoms): 19 to 37 s each on one shared H100.", "checks of the proposed structures with the learned potential PET-MAD and D3(BJ), 5 runs (120 to 123 atoms): 36 to 451 s each on 8 vCPUs (AMD EPYC, Intel Xeon).", "search for the step's paths with the learned potential PET-MAD and D3(BJ) (123 atoms): 7,361 s on 16 vCPUs (Intel Xeon).", "searches for saddles and their ends with a learned potential, and not DFT, 3 runs (123 atoms): 30 to 244 s each on one shared H100.", "single points of a molecule or a capped cluster in HSE06-D3(BJ), ωB97M-V, r²SCAN+rVV10, in a triple-zeta basis, in PySCF, 7 runs (3 to 14 atoms): 15 to 144 s each on 8 vCPUs (AMD EPYC, Intel Xeon).", "CCSD(T) of a molecule or a capped cluster in a triple-zeta basis, with MP2 in a quadruple-zeta one, in PySCF, 4 runs (11 to 14 atoms): 388 to 713 s each on 16 vCPUs (AMD EPYC).", "CCSD(T) of a molecule or a capped cluster in a triple-zeta basis, with MP2 in a quadruple-zeta one, in PySCF, 3 runs (3 to 9 atoms): 9 to 56 s each on 8 vCPUs (AMD EPYC, Intel Xeon)."]}